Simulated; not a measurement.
{"formula": "Li7NbO6", "space_group": "R3", "property": "Bader charges", "method": {"name": "r²SCAN, with Bader's analysis of the density", "program": "our DFT code", "known_error": "In our tests on over 100 crystals, our DFT code's and VASP's mean charges of an element differed by 0.01 e in the median, and by about 0.3 e at most, in perchlorates, where our DFT code's match a calculation with all the electrons."}, "notes": ["A Bader charge is not an oxidation state: in a salt it's usually smaller, and in an alloy it also counts how the atoms share the space.", "Our own script averages the atoms' charges, and gives any maximum of the density on a bond between two like atoms of a non-metal or metalloid to those atoms.", "The remaining notes are on the crystal's structure and ground state.", "In a wide-gap oxide of Ti, V, Nb, Ta, Mo or W, the gap in r²SCAN is typically 0 to 15% below the measured edge of absorption, by our tests."], "values": {"mean_charges_e": {"Li": 0.88, "Nb": 2.82, "O": -1.5}, "mean_basin_volumes_Å3": {"Li": 2.9, "Nb": 8.9, "O": 16.4}}, "structure": {"cell": {"a": 5.516, "c": 14.576}, "sites": [["Li", "3a", 0, 0, 0], ["Li", "9b", 0.0065, 0.3886, 0.4619], ["Li", "9b", 0.0151, 0.7278, 0.5645], ["Nb", "3a", 0, 0, 0.3477], ["O", "9b", 0.0486, 0.6771, 0.095], ["O", "9b", 0.0549, 0.3531, 0.932]], "relaxed_in": "r²SCAN", "starting_structure": "a calculated one from the Materials Project"}, "ground_state": {"method": "r²SCAN", "program": "our DFT code", "energy_above_hull_meV_per_atom": 39, "magnetic_order": "none"}, "run_times": {"this_property": ["Our DFT code, r²SCAN single point with Bader charges (14 atoms, 7×7×7 k-mesh): 11 s on 4 vCPUs (AMD EPYC)."]}}